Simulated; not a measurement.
{"formula": "BaLa8CoSi6O26", "space_group": "P1", "property": "band gap", "method": {"name": "HSE06, without phonons or spin–orbit coupling", "program": "dft", "known_error": "In our tests on 44 magnetic insulators of 3d metals, HSE06 missed the measured gap, mostly an edge of absorption, by 0.7 eV on average, and was usually too wide."}, "notes": ["Excitations within a partly filled d shell can absorb light far below this gap.", "Coordinates of k are in the reciprocal axes of the conventional cell.", "The remaining notes are on the crystal's structure and ground state.", "The crystal's structure is within 0.1 Å of space group P3.", "r²SCAN+U can choose the wrong magnetic order, or give one to a crystal that really has none.", "With a U, an order of the d orbitals can distort a crystal far more than it really does."], "caution": "The crystal's structure or ground state is in some doubt; see the notes after the results.", "values": {"band_gap_eV": 5.13, "gap_type": "direct", "valence_top_at": "zone-boundary point k = (0.5, 0.5, 0)", "conduction_bottom_at": "zone-boundary point k = (0.5, 0.5, 0)", "least_direct_gap_eV": 5.13, "sizes_of_the_largest_moments_within_atomic_spheres_μB": {"Co": 2.7}}, "structure": {"cell": {"a": 7.164, "b": 9.669, "c": 9.671, "alpha": 60.03, "beta": 89.97, "gamma": 89.98}, "sites": [["Ba", "1a", 0, 0, 0], ["La", "1a", 0.0231, 0.3329, 0.3339], ["La", "1a", 0.2604, 0.4219, 0.8938], ["La", "1a", 0.2604, 0.894, 0.6843], ["La", "1a", 0.2607, 0.6846, 0.4229], ["La", "1a", 0.506, 0.9996, 0.0001], ["La", "1a", 0.7581, 0.4366, 0.6529], ["La", "1a", 0.7578, 0.9102, 0.437], ["La", "1a", 0.7588, 0.6532, 0.9095], ["Co", "1a", 0.5265, 0.3363, 0.3303], ["Si", "1a", 0.2756, 0.0722, 0.3], ["Si", "1a", 0.2762, 0.2994, 0.6275], ["Si", "1a", 0.2758, 0.6277, 0.0726], ["Si", "1a", 0.7442, 0.0463, 0.6822], ["Si", "1a", 0.7439, 0.2714, 0.0461], ["Si", "1a", 0.7449, 0.6824, 0.2717], ["O", "1a", 0.0749, 0.0462, 0.3934], ["O", "1a", 0.0753, 0.3929, 0.5604], ["O", "1a", 0.0754, 0.5597, 0.0469], ["O", "1a", 0.1955, 0.6664, 0.6675], ["O", "1a", 0.2687, 0.0044, 0.1769], ["O", "1a", 0.2691, 0.1765, 0.8183], ["O", "1a", 0.2686, 0.8186, 0.0037], ["O", "1a", 0.3194, 0.2101, 0.5264], ["O", "1a", 0.3191, 0.2623, 0.2106], ["O", "1a", 0.3193, 0.5276, 0.2628], ["O", "1a", 0.4224, 0.4396, 0.6027], ["O", "1a", 0.4216, 0.9562, 0.44], ["O", "1a", 0.4232, 0.6018, 0.9586], ["O", "1a", 0.573, 0.3237, 0.9186], ["O", "1a", 0.5734, 0.9185, 0.7573], ["O", "1a", 0.5736, 0.7572, 0.3241], ["O", "1a", 0.7345, 0.6666, 0.6665], ["O", "1a", 0.7358, 0.0774, 0.1485], ["O", "1a", 0.7359, 0.1481, 0.7745], ["O", "1a", 0.7364, 0.7737, 0.0777], ["O", "1a", 0.7369, 0.3562, 0.1551], ["O", "1a", 0.7377, 0.1552, 0.4888], ["O", "1a", 0.7388, 0.4886, 0.3572], ["O", "1a", 0.9315, 0.3314, 0.9325], ["O", "1a", 0.9323, 0.7368, 0.3311], ["O", "1a", 0.9316, 0.9324, 0.7362]], "relaxed_in": "r²SCAN+U (U = 2.3 eV on Co)", "starting_structure": "a calculated one from the Materials Project"}, "ground_state": {"method": "r²SCAN+U", "program": "dft", "energy_above_hull_meV_per_atom": 9, "band_gap_eV": 4.03, "magnetic_order": "ferromagnetic", "kind_of_order_is_decided_in_this_method": false}, "notes_on_the_results": {"notes": ["Both edges belong to the minority spin.", "The valence bands are as high at the zone-boundary point k = (0.5, 0, 0.5), to within 0.01 eV.", "The conduction bands are as low at the zone-boundary point k = (0, 0.5, 0), to within 0.01 eV.", "The remaining notes are on the crystal's structure and ground state.", "The crystal's relaxation began in space group P3 with 42 atoms in the primitive cell, and didn't keep that symmetry.", "The magnetic order is undecided, since the lowest states are too close to rank with confidence. The spins lie 7.2 Å or more apart and hardly couple, so they would be paramagnetic at all but the lowest temperatures."]}, "run_times": {"this_property": ["HSE06 single point with band energies (42 atoms, 12 k-points, bands at 6 k-points, spin-polarised): 4.9 min on 16 vCPUs (AMD EPYC)."]}}